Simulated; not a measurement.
{"formula": "Zr2Co2Ag", "space_group": "P4/mbm", "property": "orbital make-up of the electronic states", "method": {"name": "r²SCAN, with Löwdin's projections of the states", "program": "our DFT code", "known_error": "In our tests on 61 crystals, our DFT code and VASP agreed within 0.05 eV on a centre and 1 point on a share nine times in ten, but another choice of orbitals often changes a share by 10 to 60% of itself, and typically moves a centre by 0.1 eV, or by 0.3 for an early metal's d and 0.7 for a metal's p."}, "notes": ["Our DFT code projects the states on free atoms' orbitals, made orthogonal by Löwdin's method, and our own script averages over energy, so counts and shares are approximate.", "A shell's centre is the mean energy of the middle 80% of its filled states, over all its element's atoms, and its marks are the means around their 10% and 90% points. Its count includes its share of the bonds, so a formally empty shell has one too.", "Energies are from the Fermi level, and states are counted down to −12 eV, or −17 for Zr 4d. A shell may have gaps between its marks, so its centre is a mean and needn't be a level. Weight in a distant band can pull a mark far out, and the centre too.", "Densities of states are of both spins, and are converged to about 5%, except beside narrow peaks and in dips. Those at the Fermi level are averaged over about 0.1 eV, so beside a steep edge they take in its tail.", "The rest of the states lies in shells that aren't named, such as most elements' outer s, or in no orbital, as between the atoms. Most metals' empty p shells aren't projected on, so their neighbours' counts and shares take in part of that weight.", "The remaining notes are on the crystal's structure and ground state.", "r²SCAN puts the magnetic metals Cr, Fe and Co too low in energy beside many of their compounds, so one that has been made can seem unstable, most of all where that element is among its competing phases.", "r²SCAN can give a metal moments that are too large, or that the real one lacks, and can choose the wrong order."], "values": {"filled_shells": {"Zr 4d": {"electrons_per_atom": 3.2, "centre_eV": -2.21, "lower_mark_eV": -4.7, "upper_mark_eV": -0.4}, "Co 3d": {"electrons_per_atom": 7.8, "centre_eV": -2.22, "lower_mark_eV": -3.7, "upper_mark_eV": -1.0}, "Ag 4d": {"electrons_per_atom": 9.7, "centre_eV": -5.24, "lower_mark_eV": -5.6, "upper_mark_eV": -4.0}}, "states_at_the_fermi_level_per_eV_per_atom": 0.68, "mean_states_per_eV_per_atom_in_ranges_from_the_fermi_level": {"−1.5 to 0 eV": 0.94, "−0.3 to 0 eV": 0.6, "0 to 0.3 eV": 0.71, "0 to 1.5 eV": 0.78}, "shares_at_the_fermi_level_percent": {"Zr 4d": 53, "Co 3d": 24, "Ag 4d": 2, "the rest": 21}, "states_at_the_fermi_level_per_eV_per_atom_of_its_element": {"Zr 4d": 0.9, "Co 3d": 0.41, "Ag 4d": 0.056}}, "structure": {"cell": {"a": 7.129, "c": 3.283}, "sites": [["Zr", "4g", 0.1751, 0.6751, 0], ["Co", "4h", 0.3808, 0.8808, 0.5], ["Ag", "2b", 0, 0, 0.5]], "relaxed_in": "r²SCAN", "starting_structure": "a calculated one from the Alexandria database"}, "ground_state": {"method": "r²SCAN", "program": "our DFT code", "energy_above_hull_meV_per_atom": 94, "magnetic_order": "antiferromagnetic"}, "notes_on_the_results": {"notes": ["Within 1.5 eV of the Fermi level the density of states, per eV and atom and averaged over about 0.1 eV, is highest (1.71) at −1.35 eV. Within 1.5 eV of the Fermi level it is lowest (0.51) at −0.30 eV."]}, "run_times": {"this_property": ["Our DFT code, r²SCAN single point with density of states (10 atoms, 275 k-points, 1,620-point k-mesh for the density of states, spin-polarised): 50 s on 16 vCPUs (AMD EPYC)."]}}